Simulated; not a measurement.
{"formula": "FeCr2O8(NO2)", "space_group": "C2/m", "property": "magnetic ordering temperature, exchange couplings and magnons", "method": {"name": "r²SCAN+U+rVV10 (U = 2.5 eV on Fe and 1 eV on Cr) fit to collinear orders' energies, with a classical Monte Carlo", "program": "The DFT code and UppASD 6.0.2", "known_error": "On oxides and fluorides with a U it was mostly too low, and came within a quarter of the measured ordering temperature for 7 of 9 in our first test but only 1 of 11 in a second, where it gave 0.1 to 2 times the measured one, and it was far too high for a ferromagnetic iodide."}, "notes": ["The couplings are from the energies of collinear orders, with the relaxed crystal held. 10 runs were made, in cells of up to 28 atoms. The k-meshes have 24 to 36 points.", "The Curie–Weiss temperature is much rougher than an ordering temperature, and can have the wrong sign where couplings compete.", "A coupling's neighbours are the number of such pairs that an atom of its first site has, on average.", "With the same couplings, quantum spins S would have mean-field and Curie–Weiss temperatures (S + 1)/S times as large as these classical ones.", "With a U the couplings and magnons may still be too strong. Classical spins order too low, which can hide that in the temperature.", "The remaining notes are on the crystal's structure and ground state.", "In our tests on oxides, the gap in r²SCAN with a U missed measured ones by 0.5 eV on average, and was about as often too wide as too narrow.", "r²SCAN+U+rVV10 can choose the wrong magnetic order, or give one to a crystal that really has none."], "caution": "Some of these results are doubtful; see the notes after them.", "values": {"neel_temperature_K": 9.1, "mean_field_temperature_K": 24, "curie_weiss_temperature_K": -30, "model_keeps_the_order": true, "magnon_bandwidth_meV": 2.8, "fastest_magnon_speed_km_per_s": 1.8, "mean_spins_with_what_they_induce_μB": {"Fe": 5.0}, "chief_couplings": [{"pair": "Fe–Fe", "distance_Å": 5.06, "neighbours": 4, "spins": "opposed", "J_meV": -1.72}, {"pair": "Fe–Fe", "distance_Å": 5.53, "neighbours": 2, "spins": "parallel", "J_meV": -0.38}]}, "structure": {"cell": {"a": 8.475, "b": 5.535, "c": 7.637, "beta": 104.39}, "sites": [["Fe", "2a", 0, 0, 0], ["Cr", "4i", 0.4046, 0, 0.2003], ["N", "2c", 0, 0, 0.5], ["O", "4i", 0.1343, 0, 0.5611], ["O", "4i", 0.2415, 0, 0.0313], ["O", "4i", 0.3497, 0, 0.3843], ["O", "8j", -0.0145, 0.2513, 0.8085]], "relaxed_in": "r²SCAN+U+rVV10 (U = 2.5 eV on Fe and 1 eV on Cr)", "starting_structure": "a calculated one from the Alexandria database"}, "ground_state": {"method": "r²SCAN+U+rVV10", "program": "dft", "energy_above_hull_meV_per_atom": 65, "magnetic_order": "antiferromagnetic"}, "notes_on_the_results": {"notes": ["They are fitted to E = −Σ J e·e over pairs of unit vectors, so a positive J favours parallel spins. There are 4 couplings, out to 8.2 Å, which take in those of longer bonds. Of the couplings, 2 are too small to tell from none, and taken as none. The fit misses the energies by 0.08 meV per spin, where those energies span 7.0 meV per spin. So large a misfit could hide weak couplings that matter, so the results are rough.", "All of one atom's couplings add up to: Fe +6.13 meV. In such a sum each counts as positive where it favours this order. In the model, parallel spins lie 6.9 meV per spin above this order, with the structure held.", "In the model this order is stable against every small turn, so no spiral, canting or other order lies lower.", "In one direction its order has next to no stiffness, since its layers or chains are hardly coupled or since couplings cancel, and a lone layer or chain of such spins never quite orders. So the Monte Carlo's figure is only an estimate: the temperature at which the order spreads across the finite sample that was simulated, or across one of its layers. Whether and where the real crystal orders would depend on its anisotropy and on quantum fluctuations, which are left out.", "The magnons are from linear spin-wave theory without anisotropy. The long waves' speed in the slowest direction couldn't be settled."]}, "run_times": {"this_property": ["r²SCAN+U+rVV10 single point, 10 runs (28 atoms, spin-polarised): from 9 s (36 k-points) to 12 s (30 k-points) on 16 vCPUs (AMD EPYC), summing to 1.7 min.", "UppASD, classical Heisenberg Monte Carlo temperature scan with the model's ground state and spin waves (2 spins and 6 couplings per cell, supercells of some thousands of spins): 35 s on 16 vCPUs (AMD EPYC).", "Together these used 37 vCPU-minutes."]}}